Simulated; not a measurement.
{"series": "A molecule breaks one of a surface atom's bonds (the etchant: X₂; the proton's relay: none; the surface: Si(100)-(2×1), with one H on each dimer atom; the site: 1; the bond: to *Si (a back bond); the atom's end groups: X; the atom's bonds to the solid: 3)", "what_changes": "the halogen X", "about": "These values are gathered from the members' own records, and the series may have further members that aren't given here. A pair of members is compared in the methods that have both. The methods disagree on it if two put it in opposite orders, each by more than any stated margin, and it's otherwise too close to tell if one is within that margin. Signs are counted likewise. A percentage is null where the mean size is within the margin. Agreement between methods doesn't show that they're right.", "quantities": [{"quantity": "the reaction energy, in eV", "methods_and_checks": ["Plane-wave PAW DFT on slabs in the DFT code, with no zero-point terms. A learned potential proposed the structures, r²SCAN+rVV10 converged them, and any other method is a single point on those. Where 17 saddles from the same search were set against experiments, mostly for small molecules on silicon and metals, r²SCAN+rVV10's energy from the gas was off by 0.38 eV on average (70% of their mean size), and too low in 16. Against seven measured activation energies of eliminations from silanes, halodisilanes and germanes in the gas, r²SCAN+rVV10 with zero-point terms was off by 0.18 eV on average (8%), and missed our mark on the changes between like reactions (0.28 eV off, or about 100% of their mean size). On those molecules ωB97M-V (7%) and CCSD(T) (5%) met our marks. The highest step of one atom's removal didn't predict the measured activation energies of eight whole etches of Si and SiO₂, and missed our mark. Three of those, all by halogens or their atoms, had a stage for which no path to a stable product was found, and the other five were off by 0.8 eV on average (about 80%). RPBE has no dispersion term, so can put a state that dispersion binds, as it does a large adsorbed molecule, far too high. The methods' agreement is therefore also counted without it."], "members": [{"member": "F", "note": "Its own record lists a doubt. A search for the etchant's first reaction there has a record of its own.", "r²SCAN+rVV10": -7.27, "HSE06-D3(BJ)": -6.99, "rev-vdW-DF2": -6.88, "RPBE": -6.21, "ωB97M-V": -7.4}, {"member": "Cl", "note": "Its own record lists a doubt. A search for the etchant's first reaction there has a record of its own.", "r²SCAN+rVV10": -1.91, "HSE06-D3(BJ)": -1.83, "rev-vdW-DF2": -1.78, "RPBE": -0.83, "ωB97M-V": -2.03}], "agreement": {"margin": 0.03, "all methods but RPBE": {"on_each_member's_sign": {"agree": 2, "disagree": 0}, "on_each_pair's_order": {"agree": 1, "disagree": 0}}, "all methods": {"on_each_member's_sign": {"agree": 2, "disagree": 0}, "on_each_pair's_order": {"agree": 1, "disagree": 0}}, "HSE06-D3(BJ) against r²SCAN+rVV10": {"on_each_member's_sign": {"agree": 2, "disagree": 0}, "on_each_pair's_order": {"agree": 1, "disagree": 0}, "mean_difference": 0.18, "mean_absolute_difference_as_percent_of_the_mean_size": 3.9, "mean_absolute_difference_in_changes_between_members_as_percent_of_their_mean_size": 3.7}, "rev-vdW-DF2 against r²SCAN+rVV10": {"on_each_member's_sign": {"agree": 2, "disagree": 0}, "on_each_pair's_order": {"agree": 1, "disagree": 0}, "mean_difference": 0.26, "mean_absolute_difference_as_percent_of_the_mean_size": 5.7, "mean_absolute_difference_in_changes_between_members_as_percent_of_their_mean_size": 4.9}, "ωB97M-V against r²SCAN+rVV10": {"on_each_member's_sign": {"agree": 2, "disagree": 0}, "on_each_pair's_order": {"agree": 1, "disagree": 0}, "mean_difference": -0.125, "mean_absolute_difference_as_percent_of_the_mean_size": 2.7, "mean_absolute_difference_in_changes_between_members_as_percent_of_their_mean_size": 0.2}, "RPBE against r²SCAN+rVV10": {"on_each_member's_sign": {"agree": 2, "disagree": 0}, "on_each_pair's_order": {"agree": 1, "disagree": 0}, "mean_difference": 1.07, "mean_absolute_difference_as_percent_of_the_mean_size": 23.3, "mean_absolute_difference_in_changes_between_members_as_percent_of_their_mean_size": 0.4}}}]}